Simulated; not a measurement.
{"formula": "Ta3SiN4", "space_group": "Pm-3m", "property": "phonon spectrum", "method": {"name": "harmonic phonons by finite displacements in r²SCAN", "program": "Our DFT code for the forces and phonopy 4.13 for the interpolation, with our own scripts for the force constants and sums", "known_error": "In our tests of r²SCAN, 11 of 136 crystals with a measured structure had an imaginary mode, and in 7 crystals whose lowest mode was at 20i to 73i cm⁻¹, VASP's lay within 9 cm⁻¹ of it."}, "notes": ["The force constants are from frozen waves at 5 distinct wavevectors, on a superlattice that is at least 12 Å across.", "The electrons are smeared by 0.15 eV, which weakens any anomaly that comes from the Fermi surface.", "The zone's boundary is listed only where a wave doubles the cell.", "In a metal an imaginary mode can depend on the functional: in our test on a compound without moments, one of about 70i cm⁻¹ in r²SCAN was a real 75 in PBEsol.", "The k-points can move a metal's low modes far: in our tests a denser mesh raised one by half in one metal, and made a large imaginary one real in another.", "The dispersion's lines are in the reciprocal axes of the conventional cell, and run from Γ up to the wave that doubles the primitive cell. A point with * is interpolated, which is least sure for the lowest branches, and can make a real mode imaginary.", "A negative frequency is an imaginary one.", "The values leave out spin–orbit coupling."], "caution": "Some of these results are doubtful; see the notes after them.", "structure": {"cell": {"a": 4.391}, "sites": [["Ta", "3c", 0, 0.5, 0.5], ["Si", "1a", 0, 0, 0], ["N", "1b", 0.5, 0.5, 0.5], ["N", "3d", 0.5, 0, 0]], "relaxed_in": "r²SCAN", "starting_structure": "an ordered model of a disordered alloy, made by putting other elements into a structure from the Materials Project or the Crystallography Open Database and relaxing it with the learned potential PET-OMat"}, "values": {"has_imaginary_modes": true, "most_imaginary_frequency_cm-1": -618, "most_imaginary_at": "R", "highest_frequency_cm-1": 606, "optical_frequencies_at_gamma_cm-1": [-439, -439, -439, -159, -159, -159, 88, 88, 88, 135, 135, 135, 424, 424, 424, 443, 443, 443, 455, 455, 455], "frequencies_at_zone_boundary_cm-1": {"R": [-618, -184, -184, -99, -99, -99, 70, 75, 75, 113, 113, 113, 186, 186, 186, 522, 522, 522, 573, 573, 573, 599, 599, 599], "M": [-479, -445, -175, -85, -42, 50, 50, 93, 93, 98, 110, 111, 117, 193, 193, 443, 450, 450, 530, 530, 593, 593, 597, 606], "X": [-443, -443, -329, -121, -121, 36, 36, 77, 77, 99, 99, 115, 126, 140, 197, 439, 439, 441, 441, 447, 447, 571, 590, 602]}, "dispersion_cm-1": {"(ζ, 0, 0)": {"ζ = 0": [-439, -439, -439, -159, -159, -159, 0, 0, 0, 88, 88, 88, 135, 135, 135, 424, 424, 424, 443, 443, 443, 455, 455, 455], "ζ = 1/8*": [-436, -436, -418, -157, -157, -140, 33, 33, 59, 85, 85, 91, 133, 133, 142, 427, 427, 444, 444, 450, 453, 453, 468, 477], "ζ = 1/4*": [-434, -434, -371, -149, -149, -78, 55, 55, 80, 80, 100, 104, 121, 121, 160, 432, 432, 442, 442, 451, 451, 502, 522, 533], "ζ = 3/8*": [-439, -439, -337, -133, -133, 57, 57, 72, 72, 93, 106, 106, 110, 133, 184, 436, 436, 441, 441, 449, 449, 550, 571, 584], "ζ = 1/2": [-443, -443, -329, -121, -121, 36, 36, 77, 77, 99, 99, 115, 126, 140, 197, 439, 439, 441, 441, 447, 447, 571, 590, 602]}, "(ζ, ζ, 0)": {"ζ = 0": [-439, -439, -439, -159, -159, -159, 0, 0, 0, 88, 88, 88, 135, 135, 135, 424, 424, 424, 443, 443, 443, 455, 455, 455], "ζ = 1/8*": [-433, -429, -401, -155, -143, -135, 46, 48, 78, 84, 88, 90, 130, 136, 142, 429, 445, 451, 451, 452, 466, 470, 474, 477], "ζ = 1/4*": [-428, -427, -307, -139, -93, -68, 69, 76, 80, 83, 90, 110, 116, 149, 160, 438, 446, 448, 488, 508, 519, 525, 528, 533], "ζ = 3/8*": [-458, -437, -215, -98, -48, 52, 57, 82, 84, 87, 101, 104, 116, 181, 185, 439, 450, 451, 518, 531, 569, 575, 578, 586], "ζ = 1/2": [-479, -445, -175, -85, -42, 50, 50, 93, 93, 98, 110, 111, 117, 193, 193, 443, 450, 450, 530, 530, 593, 593, 597, 606]}, "(ζ, ζ, ζ)": {"ζ = 0": [-439, -439, -439, -159, -159, -159, 0, 0, 0, 88, 88, 88, 135, 135, 135, 424, 424, 424, 443, 443, 443, 455, 455, 455], "ζ = 1/8*": [-441, -397, -397, -146, -135, -135, 56, 56, 85, 87, 87, 93, 134, 134, 141, 452, 452, 454, 466, 468, 468, 474, 474, 478], "ζ = 1/4": [-485, -300, -300, -108, -73, -73, 55, 55, 89, 93, 93, 95, 148, 148, 162, 487, 487, 514, 515, 524, 524, 524, 531, 531], "ζ = 3/8*": [-574, -216, -216, -82, -82, -73, 51, 64, 64, 104, 108, 108, 178, 178, 180, 514, 514, 529, 557, 562, 562, 577, 581, 581], "ζ = 1/2": [-618, -184, -184, -99, -99, -99, 70, 75, 75, 113, 113, 113, 186, 186, 186, 522, 522, 522, 573, 573, 573, 599, 599, 599]}}, "density_of_states": {"bin_width_cm-1": 40, "percent_of_modes": [2, 8, 18, 6, 6, 0, 0, 0, 0, 0, 1, 12, 8, 8, 9, 0], "percent_imaginary": 23.6}, "mean_frequency_cm-1": null, "zero_point_energy_meV_per_atom": null, "vibrational_entropy_J_per_K_mol_atoms": null, "isochoric_heat_capacity_J_per_K_mol_atoms": null}, "ground_state": {"method": "r²SCAN", "program": "our DFT code", "energy_above_hull_meV_per_atom": 782, "magnetic_order": "none"}, "notes_on_the_results": {"notes": ["The imaginary modes weren't calculated again with more k-points, although too few can make one where the bands are steep.", "There are imaginary modes at 5 of the 5 wavevectors that were calculated. The lowest calculated mode is 618i cm⁻¹ at R. It has 100% of its kinetic energy on N. N moves furthest. So the crystal, as calculated, would distort at 0 K.", "The sums over the modes don't count as values, since they need every mode to be real. With every imaginary mode, which is 23.6% of all, taken as a real one of the same size, the sums over the zone give a mean frequency of 290 cm⁻¹, a zero-point energy of 53.9 meV per atom, and at 298 K an entropy of 27.6 and a heat capacity of 20.3 J/(K·mol of atoms). The lowest gap in the spectrum runs from 197 to 424 cm⁻¹."]}, "run_times": {"this_property": ["Our DFT code, r²SCAN single point (8 atoms, 1,024 k-points): 6 s on 4 vCPUs (AMD EPYC).", "Our DFT code, r²SCAN single point, 14 runs: from 13 s (8 atoms, 1,024 k-points) to 62 s (32 atoms, 256 k-points) on 16 vCPUs (AMD EPYC), summing to 6.8 min.", "phonopy, phonon spectrum and thermal properties from given force constants (8 atoms): 2 s on 4 vCPUs (Intel Xeon).", "phonopy, phonon density of states from given force constants (8 atoms): 1 s on 4 vCPUs (Intel Xeon).", "phonopy, phonon dispersion from given force constants (8 atoms): 1 s on 4 vCPUs (Intel Xeon).", "Together these used 1.8 vCPU-hours."]}}